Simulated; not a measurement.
{"formula": "Sc2AgAu4Al", "space_group": "R-3m", "property": "Mössbauer parameters", "of": {"nucleus": "197Au"}, "method": {"name": "r²SCAN", "program": "dft", "known_error": "Those of linear gold(I) were 11 to 38% too small, and those of square-planar gold(III) up to 1.9 mm/s off, most of all where the measured one is near zero."}, "notes": ["Spin–orbit coupling is left out, which can move the gradients at and beside Au. In our tests it moved some heavy elements' by next to nothing, and Bi's in Bi₂Se₃ by over half.", "The line was fitted to shifts from −1.47 to +2.45 mm/s, so one outside that range may be further off."], "structure": {"cell": {"a": 4.653, "c": 22.815}, "sites": [["Sc", "6c", 0, 0, 0.2538], ["Ag", "3a", 0, 0, 0], ["Au", "6c", 0, 0, 0.1306], ["Au", "6c", 0, 0, 0.3821], ["Al", "3b", 0, 0, 0.5]], "relaxed_in": "r²SCAN", "starting_structure": "a calculated one from the Alexandria database"}, "values": {"sites": {"Au1": {"isomer_shift_mm_per_s": null, "quadrupole_splitting_mm_per_s": 0.39, "Vzz_1e21_V_per_m2": 3.65, "asymmetry": 0, "Vzz_axis": "along c (along its bonds to Ag and Sc)"}, "Au2": {"isomer_shift_mm_per_s": null, "quadrupole_splitting_mm_per_s": -0.76, "Vzz_1e21_V_per_m2": -7.19, "asymmetry": 0, "Vzz_axis": "along c (along its bonds to Al and Sc)"}}}, "ground_state": {"method": "r²SCAN", "program": "dft", "energy_above_hull_meV_per_atom": 48, "magnetic_order": "none"}, "notes_on_the_results": {"notes": ["The parameters are for atoms at rest. Velocities are for the γ ray of 77.3 keV. The splitting has the sign of eQVzz, for the ground level's tabulated quadrupole moment Q of +547 mb (Stone, IAEA, INDC(NDS)-0833, 2021). A site's number counts its element's sites in the structure's order.", "At Au1 the isomer shift comes out as +3.85 mm/s.", "At Au2 the isomer shift comes out as +5.49 mm/s.", "By Löwdin's projections in the DFT code, Au1's d orbitals hold 9.63 electrons, and dxy + dx²−y² − (dxz + dyz)/2 − dz² is −0.01, with z along the axis of Vzz; Au2's d orbitals hold 9.64 electrons, and dxy + dx²−y² − (dxz + dyz)/2 − dz² is 0.00, with z along the axis of Vzz. These counts move charge from anions to cations, so they compare only between sites with like neighbours, and to about 0.03 electron. A positive imbalance makes Vzz more positive, but uneven p orbitals, which aren't counted, often outweigh it.", "The isomer shift is against a source in Pt, from the density at the nucleus by a straight line that is fitted to the measured shifts of 12 sites. It misses those by nearly a fifth of their range, so the shift isn't given as a value."]}, "run_times": {"this_property": ["r²SCAN single point with electric field gradients (8 atoms, 2,916 k-points): 63 s on 4 vCPUs (Intel Xeon).", "r²SCAN single point with electric field gradients on a coarser k-mesh as a check (8 atoms, 1,372 k-points): 32 s on 4 vCPUs (Intel Xeon).", "r²SCAN single point (8 atoms, 784 k-points): 22 s on 4 vCPUs (AMD EPYC).", "Together these used 7.8 vCPU-minutes."]}}